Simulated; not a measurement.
{"what": "The passage of one Co atom through monolayer 1H-WS₂ with one S vacancy in the upper face.", "series": ["Metals through monolayer 1H-WS₂ with one S vacancy in the upper face (the metal changes)", "Co through openings in monolayer 1H-WS₂ (the opening changes)", "Co through sheets with one chalcogen vacancy in the upper face (the sheet changes)"], "method": "Plane-wave PAW DFT in our DFT code, with a smooth cutoff about 510 eV, Gaussian smearing of 0.01 eV, a dipole correction and a search for lower electronic states at each minimum and top. Structures, and every value that names no other method, are from r²SCAN+rVV10 on Γ alone, at its own lattice constant. The values of HSE06+rVV10, rev-vdW-DF2, RPBE are single points at those structures, and not their own minima or saddles. HSE06's rVV10 has our DFT code's own fitted damping. RPBE has no dispersion. Each value under energies includes the change that r²SCAN+rVV10 gave on a Γ-centred 3×3 k-mesh. The periodic cell is neutral, with one guest, and the sheet free-standing, with no substrate, metal film or field. Energies are static, with no zero-point or thermal terms, and with collinear spin and no spin–orbit coupling.", "search": "The learned potential PET-MAD-S 1.6 proposed the structures: it dropped the atom on up to ten spots of each face (or of one, where they're alike) and put it at 16 random places in the sheet, all within 2.4 Å of the defect's middle, and relaxed 14 ways through, of which 3 had their minima relaxed in DFT. The minima and tops given here were then relaxed in r²SCAN+rVV10, with every atom free and the cell fixed, the tops by a climbing elastic band. The atom was also dropped into the widest channel in r²SCAN+rVV10 itself. The path is the lowest over all those hops, which may be joined through copies by symmetry. Hops that looked far lower than the highest weren't climbed. No path was tried on which the atom stays behind in place of one of the sheet's, so a lower route may exist.", "lab_check": "The barriers are unchecked, as we found no measured one for a metal's passage through a known opening. Against related measurements, mostly on supported sheets or bulk crystals, r²SCAN+rVV10 missed two of our marks. Taking a top under the free atom's energy plus 0.3 eV as passable, it gave 4 of 5 reported outcomes (3 of them inferred with DFT's help), but not the only one that was blocked, Au at bilayer silica. For K on graphene it gave a binding 46% (0.46 eV) stronger, and a height just over 7% lower, than those on graphite, against marks of 25% and 7%. It met our marks on 6 bond lengths in graphene's holes (1.2% off on average; 4 are EXAFS fits of N-doped carbon powders) and on adatoms' sites and magnetism (5 of 6 right, but not Co's site).", "known_errors": "The search can miss a lower path or minimum. A second one, with other random starts and twice the effort, moved 5 of 58 random cases' barriers by over 0.1 eV: one down by 0.4 eV (53%), and four up by 8 to 14%. Another learned potential led DFT to a barrier over 0.1 eV lower in 2 of 27 (by 4 to 5%), and to such a deeper minimum in 1 of 28 (by 7% of its binding). Cells about twice as large moved 10 barriers by 0.05 eV on average (1.5% of their mean, but 45% of the smallest), and their binding energies by up to 7%, though the cases that depend most on the k-mesh weren't among them. In 4 cases VASP, on the same structures, differed by up to 0.02 eV in the barrier (at most 8%) and up to 0.13 eV in the binding energy (29% of that one).", "definitions": "A minimum counts if the guest has pulled none of the sheet's atoms from its place and lies within 3.2 Å of the defect's axis, or else only where no other was found. A landing is the lowest such one that an atom dropped from that side relaxed into, which can lie within the sheet, or at which the proposed paths stopped at over 2.1 Å from the middle on that side, if the way from there has the same top. A barrier is the path's top over that landing, so it leaves out the energy to get away again afterwards. The binding energy is the free atom's and the empty sheet's, less that of the deepest minimum that counts, which needn't lie on the path. A height is over the sheet's middle plane, as that lies about the atom. The solid metal is hcp Co.", "empty_sheet": {"cell": "W27S53", "unstrained_lattice_constant_A": 3.17, "faces_are_alike": false, "widest_straight_channel_radius_to_the_nuclei_A": 1.76, "cell_moment_muB": {"r²SCAN+rVV10": 0.0, "HSE06+rVV10": 0.0, "rev-vdW-DF2": 0.0, "RPBE": 0.0}, "highest_filled_and_lowest_empty_level_from_the_upper_vacuum_eV": {"r²SCAN+rVV10": [-5.93, -4.42], "HSE06+rVV10": [-6.2, -4.24]}, "about": "This is the lowest form that was found from starts near the plain cut. One whose atoms have hopped to other sites could be lower.", "largest_move_as_the_opening_relaxed_A": 0.14}, "free_atom_moment_muB": {"r²SCAN+rVV10": 3.0, "HSE06+rVV10": 3.0, "rev-vdW-DF2": 3.0, "RPBE": 3.0}, "energies": {"barrier_from_above_eV": {"r²SCAN+rVV10": 4.16, "HSE06+rVV10": 4.87, "rev-vdW-DF2": 3.8, "RPBE": 4.2}, "barrier_from_below_eV": {"r²SCAN+rVV10": 2.8, "HSE06+rVV10": 3.39, "rev-vdW-DF2": 2.51, "RPBE": 2.96}, "binding_energy_eV": {"r²SCAN+rVV10": 3.69, "HSE06+rVV10": 3.13, "rev-vdW-DF2": 3.88, "RPBE": 3.06}, "top_over_the_free_atom_eV": {"r²SCAN+rVV10": 0.46, "HSE06+rVV10": 1.74, "rev-vdW-DF2": -0.08, "RPBE": 1.14}, "deepest_minimum_over_the_solid_metal_eV": {"r²SCAN+rVV10": 1.2}, "top_over_the_solid_metal_eV": {"r²SCAN+rVV10": 5.36}, "deepest_minimum_over_an_adatom_on_the_perfect_sheet_eV": {"r²SCAN+rVV10": -1.55, "HSE06+rVV10": -2.0, "rev-vdW-DF2": -1.37, "RPBE": -1.36}, "top_over_an_adatom_on_the_perfect_sheet_eV": {"r²SCAN+rVV10": 2.61, "HSE06+rVV10": 2.87, "rev-vdW-DF2": 2.43, "RPBE": 2.85}}, "agreement": {"barrier_from_above": "The 4 functionals span 1.07 eV (26% of r²SCAN+rVV10's value), and agree on the sign.", "binding_energy": "The 4 functionals span 0.82 eV (22% of r²SCAN+rVV10's value), and agree on the sign.", "top_over_the_free_atom": "The 4 functionals span 1.82 eV (396% of r²SCAN+rVV10's value), and differ in sign."}, "rates": {"about": "log₁₀ of the passages a second of an atom at the upper landing, by Arrhenius's law with an assumed, and not calculated, attempt frequency of 10¹³ per second. It leaves out getting away on the far side, and the atom's leaving by easier ways.", "at_100_C": {"r²SCAN+rVV10": -43.2, "HSE06+rVV10": -52.8, "rev-vdW-DF2": -38.3, "RPBE": -43.7, "spread_in_decades": 14.5}, "at_400_C": {"r²SCAN+rVV10": -18.1, "HSE06+rVV10": -23.5, "rev-vdW-DF2": -15.5, "RPBE": -18.4, "spread_in_decades": 8.0}}, "landing_from_above": {"height_A": 1.76, "nearest_neighbours_A": {"W": [2.49, 2.54, 2.54]}, "guest_hirshfeld_moment_muB": 1.6, "guest_bader_charge_e": 0.15, "largest_move_of_a_sheet_atom_A": 0.08, "cell_moment_muB": {"r²SCAN+rVV10": 1.0, "HSE06+rVV10": 1.0, "rev-vdW-DF2": 1.0, "RPBE": 1.0}, "highest_filled_and_lowest_empty_level_from_the_upper_vacuum_eV": {"r²SCAN+rVV10": [-5.37, -4.27], "HSE06+rVV10": [-5.78, -4.11]}}, "landing_from_below": {"height_A": -2.58, "nearest_neighbours_A": {"S": [2.13, 2.13, 2.19], "W": [2.59]}, "guest_hirshfeld_moment_muB": 1.58, "guest_bader_charge_e": 0.61, "largest_move_of_a_sheet_atom_A": 0.13, "cell_moment_muB": {"r²SCAN+rVV10": 1.0, "HSE06+rVV10": 1.0, "rev-vdW-DF2": 1.0, "RPBE": 1.0}, "highest_filled_and_lowest_empty_level_from_the_upper_vacuum_eV": {"r²SCAN+rVV10": [-5.04, -4.43], "HSE06+rVV10": [-5.21, -4.17]}}, "top_of_the_path": {"height_A": -0.14, "nearest_neighbours_A": {"W": [2.19, 2.2, 2.23], "S": [2.25, 2.36, 2.37, 2.4, 2.43]}, "guest_hirshfeld_moment_muB": 0.62, "guest_bader_charge_e": 0.14, "largest_move_of_a_sheet_atom_A": 0.45, "cell_moment_muB": {"r²SCAN+rVV10": 1.0, "HSE06+rVV10": 1.0, "rev-vdW-DF2": 1.0, "RPBE": 1.0}, "highest_filled_and_lowest_empty_level_from_the_upper_vacuum_eV": {"r²SCAN+rVV10": [-5.21, -4.7], "HSE06+rVV10": [-5.55, -4.43]}, "energy_of_bending_the_sheet_alone_eV": 3.63}, "path": {"about": "From above to below, in r²SCAN+rVV10, without the finer mesh. Energies count from the landing from above, and the images' include the smearing's entropy.", "steps": [{"minimum_eV": 0.0, "height_A": 1.76, "nearest_neighbours_A": {"W": [2.49, 2.54, 2.54]}}, {"hop": "climbed", "top_eV": 4.13, "images_height_A": [1.76, 1.55, 1.15, 0.49, -0.14, -0.75, -1.58, -1.77, -2.36], "images_eV": [0.0, 0.32, 0.93, 2.81, 4.13, 3.47, 2.27, 2.1, 1.91], "images_cell_moment_muB": [1.0, 1.0, 1.0, 1.0, 1.0, 1.0, 1.0, 1.0, 1.0]}, {"minimum_eV": 1.91, "height_A": -2.36, "nearest_neighbours_A": {"S": [2.1, 2.11, 2.13], "W": [2.94, 2.98, 2.98]}}, {"hop": "climbed", "top_eV": 2.09, "images_height_A": [-2.36, -2.8, -2.9, -2.83, -2.58], "images_eV": [1.91, 2.05, 2.09, 1.82, 1.35], "images_cell_moment_muB": [1.0, 1.0, 1.0, 1.0, 1.0]}, {"minimum_eV": 1.35, "height_A": -2.58, "nearest_neighbours_A": {"S": [2.13, 2.13, 2.19], "W": [2.59]}}], "crosses_this_far_from_the_axis_A": 1.8, "higher_paths_tops_eV": [4.44, 4.55]}, "structures": {"about": "Cartesian positions in Å, from r²SCAN+rVV10, of the guest and of 24 of the sheet's atoms about its way.", "cell": [[14.265, 8.236, 0.0], [-14.265, 8.236, 0.0], [0.0, 0.0, 17.0]], "empty": ["W 3.14 -1.81 -0.03", "W 1.51 0.87 -0.09", "S 3.07 0.00 1.52", "S 3.16 0.02 -1.60", "W -1.51 0.87 -0.09", "S 0.00 0.00 -1.70", "S -1.54 2.66 1.52", "S -1.60 2.73 -1.60", "W 0.00 3.63 -0.03", "S 1.54 2.66 1.52", "S 1.60 2.73 -1.60", "W -1.57 -4.56 0.00", "W -3.14 -1.81 -0.03", "S -1.54 -2.66 1.52", "S -1.56 -2.75 -1.60", "W 1.57 -4.56 0.00", "W 0.00 -1.75 -0.09", "S 1.54 -2.66 1.52", "S 1.56 -2.75 -1.60", "S -4.72 -2.72 1.56", "S -4.76 -2.75 -1.56", "W -4.73 0.92 0.01", "S -3.07 0.00 1.52", "S -3.16 0.02 -1.60"], "landing_from_above": ["Co 0.01 0.00 1.68", "W 3.16 -1.83 -0.03", "W 1.55 0.89 -0.07", "S 3.09 -0.02 1.54", "S 3.18 0.00 -1.60", "W -1.57 0.93 -0.09", "S -0.01 0.00 -1.65", "S -1.55 2.70 1.53", "S -1.60 2.77 -1.62", "W -0.01 3.65 -0.03", "S 1.53 2.69 1.54", "S 1.59 2.75 -1.60", "W -1.58 -4.56 0.00", "W -3.15 -1.82 -0.02", "S -1.54 -2.68 1.53", "S -1.59 -2.76 -1.60", "W 1.58 -4.57 0.00", "W 0.02 -1.82 -0.09", "S 1.56 -2.70 1.53", "S 1.60 -2.77 -1.62", "S -4.73 -2.73 1.57", "S -4.76 -2.75 -1.55", "W -4.74 0.92 0.00", "S -3.09 0.01 1.53", "S -3.18 0.00 -1.60"], "landing_from_below": ["Co 0.00 -1.91 -2.68", "W 3.18 -1.80 -0.05", "W 1.57 0.83 -0.11", "S 3.09 -0.01 1.52", "S 3.21 0.02 -1.63", "W -1.57 0.84 -0.11", "S 0.00 0.08 -1.76", "S -1.54 2.63 1.51", "S -1.61 2.74 -1.60", "W 0.00 3.61 -0.03", "S 1.54 2.63 1.51", "S 1.61 2.74 -1.60", "W -1.57 -4.56 -0.01", "W -3.18 -1.80 -0.05", "S -1.53 -2.63 1.49", "S -1.67 -2.78 -1.67", "W 1.57 -4.56 -0.01", "W 0.00 -1.70 -0.10", "S 1.53 -2.63 1.49", "S 1.67 -2.78 -1.67", "S -4.72 -2.72 1.56", "S -4.79 -2.75 -1.57", "W -4.75 0.92 0.00", "S -3.09 -0.01 1.52", "S -3.21 0.02 -1.63"], "top_of_the_path": ["Co -1.52 -0.89 -0.22", "W 3.23 -1.86 -0.04", "W 1.56 0.90 -0.07", "S 3.07 -0.02 1.53", "S 3.18 0.00 -1.59", "W -1.57 1.31 -0.08", "S 0.01 0.00 -1.61", "S -1.56 2.88 1.62", "S -1.60 2.96 -1.69", "W 0.00 3.72 -0.03", "S 1.52 2.68 1.54", "S 1.59 2.76 -1.58", "W -1.58 -4.60 -0.02", "W -3.45 -1.99 -0.05", "S -1.52 -2.66 1.40", "S -1.60 -2.80 -1.61", "W 1.65 -4.62 -0.02", "W 0.35 -2.02 -0.12", "S 1.71 -2.79 1.59", "S 1.78 -2.87 -1.72", "S -4.86 -2.81 1.63", "S -4.94 -2.85 -1.64", "W -4.78 0.93 -0.01", "S -3.07 0.02 1.42", "S -3.22 0.01 -1.59"]}, "run_times": ["relaxation with r²SCAN+rVV10 in our DFT code (3 atoms): 5 s on 8 vCPUs (AMD EPYC).", "starting structures, relaxed by the learned potential PET-MAD-S 1.6 (80 atoms): 53 s on 4 vCPUs (AMD EPYC).", "r²SCAN+rVV10 relaxations in our DFT code, with searches for lower electronic states, 25 runs (80 to 81 atoms): 63 to 1,830 s each on 16 vCPUs (AMD EPYC, Intel Xeon).", "a search for resting places and paths, by the learned potential PET-MAD-S 1.6 (81 atoms): 1,024 s on 8 vCPUs (AMD EPYC).", "r²SCAN+rVV10 climbing elastic band in our DFT code, with a search for lower electronic states at its top, 5 runs (81 atoms): 1,096 to 3,469 s each on 16 vCPUs (AMD EPYC).", "single points in our DFT code, with searches for lower electronic states, by r²SCAN+rVV10, rev-vdW-DF2, RPBE, 5 runs (1 to 81 atoms): 174 to 1,249 s each on 16 vCPUs (AMD EPYC).", "HSE06+rVV10 single point in our DFT code, started from r²SCAN+rVV10's, with searches for lower electronic states, 3 runs (81 atoms): 1,375 to 2,118 s each on 16 vCPUs (AMD EPYC, Intel Xeon).", "single points in our DFT code, with searches for lower electronic states, by r²SCAN+rVV10 (80 atoms): 287 s on 16 vCPUs (AMD EPYC).", "HSE06+rVV10 single point in our DFT code, started from r²SCAN+rVV10's, with searches for lower electronic states, 2 runs (1 to 80 atoms): 32 to 36 s each on one H200.", "r²SCAN+rVV10 relaxation of the solid metal in our DFT code (2 atoms): 12 s on 8 vCPUs (AMD EPYC)."]}